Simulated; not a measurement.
{"title": "A matched pair for the selective deposition of HfO₂: Hf(NO₃)₄, with Hacac as the inhibitor, on Cu(111) and on SiO₂", "precursor": "Hf(NO₃)₄ [tetrakis(nitrato)hafnium]", "inhibitor": "Hacac [acetylacetone (enol)]", "co-reactant": "H₂O [water]", "series": ["Selective deposition: each precursor, after Hacac [acetylacetone (enol)], on two surfaces. The first is bare Cu(111), and the second is amorphous SiO₂ with 4.1 OH per nm²", "Selective deposition: Hf(NO₃)₄ [tetrakis(nitrato)hafnium], after each inhibitor, on two surfaces. The first is bare Cu(111), and the second is amorphous SiO₂ with 4.1 OH per nm²"], "method": "Plane-wave PAW DFT, on periodic slabs. Learned potentials quenched any glass and proposed the poses and paths, and r²SCAN+rVV10 refined the lowest, so it gives the structures, bond lengths and charges. The other functionals' energies are single points on those structures, with hybrids only where the slab has a gap. A lower pose or path may exist, and only a few sorts of first reaction were searched. On a layer those were up to three sorts at what is left of the surface, and one attack on the inhibitor.", "known_errors": "Such calculations failed our test of whether they predict a measured selectivity. A kinetic rule, which we fixed beforehand, turned their energies into a call of growth on one surface, on the other, or with no selectivity. It was right for 22 of 50 published cases (44%), where always saying “no selectivity” is right for 25. Of the 25 selective cases it got 6 and had 3 backwards, and it called 9 of the other 25 selective. Where all the functionals agreed it was right for 19 of 38. On 24 further cases it got 11, as does that same guess. This tests the slabs, the energies and that rule together, and says nothing of any one energy's accuracy. The simpler comparisons of rates that are given here weren't tested themselves, and neither they nor the methods' agreement should be read as a forecast of whether or where a film grows. Each surface is one small, ideal patch, which is taken to stay as it is. A rate is that of the most reactive site that was found, however scarce, so a face with few such sites can seem as reactive as one with many. Steps, grain boundaries, dirt, later reactions, the precursor's decomposition in the gas and the growth of nuclei are left out, so a ratio of first steps' rates isn't a film's selectivity. This method's transition states missed our check against measurements: r²SCAN+rVV10 put 18 of 19, mostly of small molecules on silicon and metals, lower against the gas than experiments do, and was off by 0.38 eV on average (76% of their mean size, or 3.7 decades in a rate at 250 °C), and rev-vdW-DF2 by 0.30 eV (59%). A second check judged r²SCAN+rVV10's mean errors by pass marks that we fixed beforehand. Its measurements are mostly of small molecules, and its desorptions mostly of weakly bound ones, near 200 K. The 55 free-energy barriers to desorption from metals were 22% off, mostly too high, which passes, but is no better than guessing one value for all (rev-vdW-DF2 was 30% off, mostly too low, and misses). Without Au and Ag r²SCAN+rVV10's error is 32%, which would miss. The 31 on bare oxides and graphite were 18% off, which passes (rev-vdW-DF2 was 29% off, and misses). The 20 prefactors of desorption were 1.5 decades off, mostly too high, which only just passes, but is no better than guessing one value for all. The 16 free-energy barriers to a first reaction on metals were 26% off, mostly too low, which misses (rev-vdW-DF2 was 26% off, mostly too low, and misses). The 14 free-energy barriers to a layer's decomposition on metals were 51% off, mostly too high, which misses, and is no better than guessing one value for all (rev-vdW-DF2 was 50% off, and misses). The worst was four times too high, in a perfect layer that left its fragments no free site, and 3 more layers gave no value. The 10 chances that a precursor reacts at a collision were 4.2 decades off, too high in 8, which misses, and is no better than guessing one value for all (rev-vdW-DF2 was 4.0 decades off, too high in 8, and misses). About half of those references are our estimates from the dose that saturates a face, whereas the calculation is for its best site. The 12 chances that H₂ or CH₄ reacts at a collision with a metal were 1.6 decades off, too high in 12, which passes (rev-vdW-DF2 was 1.0 decades off, too high in 10, and passes). The 43 full layers' densities were 27% off, which misses. On metals the outcome was right for 42 of 43 molecules that react on heating, and 18 of 27 that leave whole, which misses. Another 5 of its slowest cases hadn't ended. No rate was checked for a precursor of Mo, Ru or Hf, on a native oxide, or for any precursor on a layer. The SiO₂ slab isn't in its lowest form. The values here count from the slab as it was prepared, unless they say otherwise.", "definitions": "Energies are electronic ones, in eV, with no zero-point term. A binding energy, a top and a reaction energy count from the surface and the molecule apart, and are negative where they lie lower. A reaction's top is its highest saddle, or what stands in for one, and its products may lie higher still. Its barrier is that top above the whole molecule's bound state, as it's given. No barrier was searched between that state and the gas or a path's start, so the desorption barrier is taken as the binding's size. A reaction's values are those of the site where its path was followed, and its product may lie lower at another. A table of the fastest reaction's rates takes each method's own fastest at each temperature. But on a layer each reaction's way in from the gas was followed too, and gives the top where it's the harder step. A layer's loss counts from the intact layer, with any co-reactant apart. It's that of one of the better-held molecules, so a weaker one may go sooner, and the last ones later. A method that has no value for it is given r²SCAN+rVV10's in the fates. Those and the uptakes are a freshly dosed layer's, before any co-reactant. A star marks what is bound to the surface, and ·H a molecule or ligand that has taken up a hydrogen.", "rates": {"about": "Rates are by transition-state theory, from each named method's energies on r²SCAN+rVV10's structures, with a value for each temperature. The spread is the range of the methods' logarithms. rev-vdW-DF2 and optB88-vdW are close kin, so their agreement shows little. Gases are ideal, with their translation, rigid rotation, symmetry number and spin. Calculated vibrations are r²SCAN+rVV10's harmonic ones, of the whole molecule and of the surface's light atoms that it engages. A small imaginary one counts as real, and any under 50 cm⁻¹ is raised to that. Estimated vibrations come from a rule of ours, which turns a gas's rigid motions into soft vibrations and is fitted to calculated ones, so their prefactors are only typical ones. On 919 calculated states, most of them outside that fit, it misses the free energy's thermal part by 12% on average (about 13-fold in a rate at 280 °C), and by far more with bulky ligands, so it's shifted to match a like calculated state where there is one. For a bulky precursor that is bonded or reacting on an insulator's layer, that shift instead comes from fits of ours to how tightly its structure is held, made on about 4,000 calculated states. With each face left out in turn, they miss those states' thermal part by 5% on average (about threefold in a rate at 250 °C). They're less sure in the most crowded states, and at a top that is no saddle. On a conductor's layer the same fits are used, and are less sure, since they were made on insulators. They're corrected there by half of their mean miss on the clean face, for that precursor or else for others. Every site is taken to cover 0.2 nm², to match the calculated one, to ignore its neighbours and to trap each molecule that strikes it while it's empty. Desorption follows from that by detailed balance. “At once” marks a constant over kT/h, about 10¹³ s⁻¹, where this theory fails and no spread is given. A reaction's rate is how fast an unreacted site is converted for good, if that were its only reaction. A product can fall back until its by-product leaves, or until a further step uses it up, which is assumed to take a second. Only the time that a site spends unreacted is counted, so a rate can exceed that step's. A reaction with no barrier, whose product lies below the bound molecule, is taken straight from the gas, with no wait as that molecule, so its rate is an upper limit. A layer's group that leaves as a molecule counts as lost only once it's in the gas. An H atom that splits off an arriving molecule on a metal is assumed not to return. The rate includes the wait for a molecule, so it can't exceed the collisions, and methods that all reach that limit may still differ on the barrier. Tunnelling, other conformers and a weakly bound molecule's free gliding are left out, so the spread isn't the whole error. These are single steps on an ideal face, and not rates of growth.", "celsius": [150, 250, 350], "pressures_Pa": {"precursor": 10, "inhibitor": 100, "co-reactant": 100}}, "surfaces": {"Cu(111)": {"is": "bare Cu(111)", "work_function_eV": {"r²SCAN+rVV10": 4.93}}, "SiO₂": {"is": "amorphous SiO₂ with 4.1 OH per nm²", "note": "This is one patch of 1.5 nm² of one glass, whose sites differ from each other and from other patches'. It has strained small rings, and hollows about 5 Å deep.", "slab's_band_edges_from_the_vacuum_eV": {"r²SCAN+rVV10": {"highest_filled": -8.15, "lowest_empty": -1.93}, "HSE06-D3(BJ)": {"highest_filled": -9.09, "lowest_empty": -1.75}}}}, "precursor_on_the_clean_surfaces": {"Cu(111)": {"cell": "0.88 nm², 64 atoms before the gas, 4×4 k-points and 540 eV", "doubts": ["Some of these results are doubtful; see the notes after them."], "whole_molecule": {"held_by": "5 bonds between its O and the face's Cu", "shortest_distances_Å": {"its O to the face's Cu": 1.96}, "its_most_stretched_bond": "N–O, by 22%", "bader_charge_of_the_bound_molecule_e": -1.46, "binding_energy_eV": {"r²SCAN+rVV10": -1.46, "rev-vdW-DF2": -0.7, "optB88-vdW": -1.02, "spread": "0.76 eV (52%)"}, "vibrations": "calculated", "desorption": {"log10_prefactor_per_second_at_250_C": 18.3, "log10_rate_constant_per_second": {"r²SCAN+rVV10": [1.0, 4.4, 6.6], "rev-vdW-DF2": [10.1, 11.7, 12.8], "optB88-vdW": [6.3, 8.6, 10.2], "spread": [9.1, 7.3, 6.2]}}}, "fastest_reaction_by_r²SCAN+rVV10_at_250_C": {"equation": "Hf(NO₃)₄ → HfN₄O₁₂*, with its ring open", "doubts": ["Some of these results are doubtful; see the notes after them."], "sort": "scission of its N–O bond", "bader_charge_of_the_gas's_atoms_at_its_end_e": -1.49, "reaction_energy_eV": {"r²SCAN+rVV10": -3.5, "rev-vdW-DF2": -2.69, "optB88-vdW": -3.04, "spread": "0.81 eV (23%)"}, "vibrations": "calculated", "notes_on_the_results": {"doubts": ["No barrier was found on the path to its product, so its rate is an upper limit.", "Its reaction energy is that of a lower form of the product, to which no way was calculated."]}}, "log10_rate_of_the_fastest_reaction_per_site_per_second": {"r²SCAN+rVV10": [4.1, 4.0, 4.0], "rev-vdW-DF2": [4.1, 4.0, 4.0], "optB88-vdW": [4.1, 4.0, 4.0], "spread": [0.0, 0.0, 0.0]}, "notes_on_the_results": {"doubts": ["The bound molecule has a bond far longer than in the gas (N–O, by 22%), so it's only loosely called whole."]}}, "SiO₂": {"cell": "1.45 nm², 101 atoms before the gas, 1×1 k-points and 540 eV", "whole_molecule": {"held_by": "1 bond between its Hf and the face's O and 2 hydrogen bonds between its O and the face's H", "shortest_distances_Å": {"its Hf to the face's O": 2.3, "its O to the face's H": 1.88}, "its_most_stretched_bond": "Hf–O, by 8%", "bader_charge_of_the_bound_molecule_e": -0.08, "binding_energy_eV": {"r²SCAN+rVV10": -1.58, "rev-vdW-DF2": -1.32, "optB88-vdW": -1.7, "HSE06-D3(BJ)": -1.44, "ωB97M-V": -1.6, "spread": "0.38 eV (24%)"}, "vibrations": "calculated", "desorption": {"log10_prefactor_per_second_at_250_C": 20.7, "log10_rate_constant_per_second": {"r²SCAN+rVV10": [3.1, 6.4, 8.7], "rev-vdW-DF2": [6.2, 9.0, 10.8], "optB88-vdW": [1.6, 5.3, 7.7], "HSE06-D3(BJ)": [4.7, 7.8, 9.8], "ωB97M-V": [2.8, 6.3, 8.6], "spread": [4.6, 3.7, 3.1]}}}, "fastest_reaction_by_r²SCAN+rVV10_at_250_C": {"equation": "O–H* + Hf(NO₃)₄ → O–Hf(NO₃)₃* + HNO₃", "sort": "exchange of its NO₃ with the face's O–H", "lengths_at_its_top_Å": {"O–H, parting": 0.97, "H–O, forming": 2.13, "Hf–O, forming": 2.3}, "barrier_eV": {"r²SCAN+rVV10": 1.09, "rev-vdW-DF2": 1.07, "optB88-vdW": 1.18, "HSE06-D3(BJ)": 1.09, "ωB97M-V": 1.05, "spread": "0.13 eV (12%)"}, "top_eV": {"r²SCAN+rVV10": -0.49, "rev-vdW-DF2": -0.25, "optB88-vdW": -0.52, "HSE06-D3(BJ)": -0.35, "ωB97M-V": -0.55, "spread": "0.30 eV (61%)"}, "reaction_energy_with_the_by_product_in_the_gas_eV": {"r²SCAN+rVV10": -0.33, "rev-vdW-DF2": -0.19, "optB88-vdW": -0.35, "HSE06-D3(BJ)": -0.32, "ωB97M-V": -0.33, "spread": "0.16 eV (48%)"}, "the_same_with_the_product_settled_to_a_lower_form_which_the_rates_do_not_use_eV": {"r²SCAN+rVV10": -0.5, "rev-vdW-DF2": -0.39, "optB88-vdW": -0.57, "HSE06-D3(BJ)": -0.51, "ωB97M-V": -0.5, "spread": "0.18 eV (36%)"}, "desorption_barrier_of_the_by_product_eV": {"r²SCAN+rVV10": 0.69, "rev-vdW-DF2": 0.54, "optB88-vdW": 0.64, "HSE06-D3(BJ)": 0.54, "ωB97M-V": 0.65, "spread": "0.15 eV (22%)"}, "vibrations": "calculated", "log10_prefactor_per_second_at_250_C": 14.6}, "log10_rate_of_the_fastest_reaction_per_site_per_second": {"r²SCAN+rVV10": [1.3, 1.4, 0.9], "rev-vdW-DF2": [-0.6, -0.9, -1.2], "optB88-vdW": [0.1, 1.6, 1.0], "HSE06-D3(BJ)": [0.6, 0.1, -0.3], "ωB97M-V": [1.8, 2.0, 1.3], "spread": [2.4, 2.9, 2.5]}}}, "inhibitor_on_the_clean_surfaces": {"Cu(111)": {"cell": "0.88 nm², 64 atoms before the gas, 4×4 k-points and 540 eV", "whole_molecule": {"held_by": "no bond or hydrogen bond, going by distances", "shortest_distances_Å": {"its O to the face's Cu": 2.33}, "bader_charge_of_the_bound_molecule_e": -0.06, "binding_energy_eV": {"r²SCAN+rVV10": -0.81, "rev-vdW-DF2": -0.54, "optB88-vdW": -0.69, "spread": "0.27 eV (33%)"}, "vibrations": "calculated", "desorption": {"log10_prefactor_per_second_at_250_C": 16.5, "log10_rate_constant_per_second": {"r²SCAN+rVV10": [7.9, 9.5, 10.6], "rev-vdW-DF2": [11.1, 12.2, 12.8], "optB88-vdW": [9.3, 10.7, 11.6], "spread": [3.2, 2.7, 2.2]}}}, "fastest_reaction_by_r²SCAN+rVV10_at_250_C": {"equation": "Hacac → acac* + H*, by O–H scission", "doubts": ["Some of these results are doubtful; see the notes after them."], "sort": "scission of its O–H bond", "lengths_at_its_top_Å": {"O–H, parting": 1.39}, "bader_charge_of_the_gas's_atoms_at_its_end_e": -1.04, "barrier_eV": {"r²SCAN+rVV10": 1.0, "rev-vdW-DF2": 1.08, "optB88-vdW": 1.11, "spread": "0.11 eV (11%)"}, "top_eV": {"r²SCAN+rVV10": 0.19, "rev-vdW-DF2": 0.54, "optB88-vdW": 0.42, "spread": "0.35 eV (184%)"}, "vibrations": "calculated", "log10_prefactor_per_second_at_250_C": 12.7, "notes_on_the_results": {"doubts": ["By r²SCAN+rVV10 at 250 °C its H could return within a second, so its rate holds only if that H is carried off.", "Its reaction energy is that of a lower form of the product, to which no way was calculated."]}}, "log10_rate_of_the_fastest_reaction_per_site_per_second": {"r²SCAN+rVV10": [0.5, 0.6, 0.8], "rev-vdW-DF2": [-3.7, -2.8, -2.1], "optB88-vdW": [-2.2, -1.6, -1.1], "spread": [4.2, 3.4, 2.9]}, "other_reactions": [{"equation": "Hacac → C₅H₇O₂* + H*, by C–H scission", "r²SCAN+rVV10": {"top_eV": 0.07}}]}, "SiO₂": {"cell": "1.45 nm², 101 atoms before the gas, 1×1 k-points and 540 eV", "whole_molecule": {"held_by": "1 hydrogen bond between its O and the face's H", "shortest_distances_Å": {"its O to the face's H": 1.67}, "bader_charge_of_the_bound_molecule_e": 0.05, "binding_energy_eV": {"r²SCAN+rVV10": -1.15, "rev-vdW-DF2": -1.07, "optB88-vdW": -1.32, "HSE06-D3(BJ)": -1.18, "ωB97M-V": -1.15, "spread": "0.25 eV (22%)"}, "vibrations": "calculated", "desorption": {"log10_prefactor_per_second_at_250_C": 18.1, "log10_rate_constant_per_second": {"r²SCAN+rVV10": [5.5, 7.9, 9.5], "rev-vdW-DF2": [6.5, 8.7, 10.2], "optB88-vdW": [3.5, 6.3, 8.2], "HSE06-D3(BJ)": [5.1, 7.6, 9.3], "ωB97M-V": [5.5, 7.9, 9.6], "spread": [3.0, 2.4, 2.0]}}}, "fastest_reaction_by_r²SCAN+rVV10_at_250_C": {"equation": "OH* + Hacac → acac* + H₂O", "doubts": ["Some of these results are doubtful; see the notes after them."], "sort": "condensation of its O–H with the face's O–H group", "lengths_at_its_top_Å": {"O–H, parting": 1.37, "Si–O, parting": 1.82, "H–O, forming": 1.07, "Si–O, forming": 1.77}, "barrier_eV": {"r²SCAN+rVV10": 1.35, "rev-vdW-DF2": 1.36, "optB88-vdW": 1.5, "HSE06-D3(BJ)": 1.45, "ωB97M-V": 1.43, "spread": "0.15 eV (11%)"}, "top_eV": {"r²SCAN+rVV10": 0.2, "rev-vdW-DF2": 0.3, "optB88-vdW": 0.18, "HSE06-D3(BJ)": 0.27, "ωB97M-V": 0.28, "spread": "0.12 eV (60%)"}, "desorption_barrier_of_the_by_product_eV": {"r²SCAN+rVV10": 0.53, "rev-vdW-DF2": 0.36, "optB88-vdW": 0.45, "HSE06-D3(BJ)": 0.33, "ωB97M-V": 0.49, "spread": "0.20 eV (38%)"}, "vibrations": "calculated", "log10_prefactor_per_second_at_250_C": 11.8, "notes_on_the_results": {"doubts": ["A stretch of its way has no located saddle, and a higher one may lie there."]}}, "log10_rate_of_the_fastest_reaction_per_site_per_second": {"r²SCAN+rVV10": [-4.3, -3.6, -3.2], "rev-vdW-DF2": [-5.4, -4.6, -4.0], "optB88-vdW": [-4.3, -3.5, -3.0], "HSE06-D3(BJ)": [-4.3, -4.2, -3.7], "ωB97M-V": [-4.2, -4.0, -3.8], "spread": [1.2, 1.1, 1.0]}, "other_reactions": [{"equation": "Hacac → acac* + H*, by O–H scission, opening one of the face's Si–O bonds", "r²SCAN+rVV10": {"top_eV": 0.27}, "notes_on_the_results": {"doubts": ["At 250 °C its product mostly falls back."]}}]}}, "inhibitor_layers": {"Cu(111)": {"form": "a layer of C₅H₇O₂ from Hacac, held by O–Cu bonds (Hacac → C₅H₇O₂* + ½ H₂)", "molecules_in_the_cell": 4, "molecules_per_nm2": 2.7, "height_Å": 4.5, "bonds_to_the_face": {"O–Cu": {"for_each_molecule": 3.8, "mean_Å": 2.13}}, "share_of_the_face_hidden_from_above": 0.86, "widest_opening_from_above_Å": 1.4, "widest_opening_with_one_missing_Å": 4.9, "energy_of_adding_the_first_eV": {"r²SCAN+rVV10": -0.77, "rev-vdW-DF2": -0.24, "optB88-vdW": -0.4, "spread": "0.53 eV (69%)"}, "loss_by_H₂O": {"equation": "C₅H₇O₂* + H₂O → Hacac + OH*", "doubts": ["An estimate of a top's vibrations is raised by 0.13 eV at 500 K, which is the median excess of the calculated ones in like losses.", "Some of these results are doubtful; see the notes after them."], "top_eV": {"r²SCAN+rVV10": -0.08, "rev-vdW-DF2": -0.04, "optB88-vdW": -0.05, "spread": "0.04 eV"}, "reaction_energy_with_the_by_product_in_the_gas_eV": {"r²SCAN+rVV10": 0.63, "rev-vdW-DF2": 0.44, "optB88-vdW": 0.67, "spread": "0.23 eV (37%)"}, "vibrations": "calculated and estimated", "log10_rate_per_molecule_per_second": {"r²SCAN+rVV10": [-0.1, 1.2, 2.0], "rev-vdW-DF2": [1.9, 2.4, 2.6], "optB88-vdW": [-0.7, 0.8, 1.7], "spread": [2.6, 1.6, 0.9]}, "notes_on_the_results": {"doubts": ["A constrained structure stands in for its transition state, so its rate is rough.", "This is of H₂O's binding. The face has rearranged under the bound molecule, in that 2 of its Cu–O bonds parted. The binding includes that, and no barrier to it was searched for."]}}}, "SiO₂": {"doubts": ["Some of these results are doubtful; see the notes after them."], "molecules_in_the_cell": 1, "molecules_per_nm2": 0.7, "height_Å": 4.3, "bonds_to_the_face": {"O–Si": {"for_each_molecule": 2.0, "mean_Å": 1.82}}, "hydrogen_bonds": {"the face's O–H to its O": {"for_each_molecule": 1.0, "mean_Å": 1.97}}, "share_of_the_face_hidden_from_above": 0.24, "widest_opening_from_above_Å": 8.0, "face's_protons_left_in_the_cell": {"O–H": 7}, "energy_of_adding_the_first_eV": {"r²SCAN+rVV10": -1.19, "rev-vdW-DF2": -1.0, "optB88-vdW": -1.19, "HSE06-D3(BJ)": -1.16, "ωB97M-V": -1.25, "spread": "0.25 eV (21%)"}, "notes_on_the_results": {"doubts": ["By r²SCAN+rVV10 this form wouldn't be taken up in 100 s at 100 Pa and then stay for a second, between 100 and 300 °C, so the layer may not form.", "The layer that we call full hides 24% of the face, not counting the face's own groups, and has an opening 8.0 Å wide. One more molecule can be added, and only our criterion on its energy stops the layer there."]}}}, "precursor_on_a_full_layer": {"Cu(111)": {"cell": "1.48 nm², with 164 atoms in the slab and its layer, 2×2 k-points and a cutoff of 540 eV", "doubts": ["Some of these results are doubtful; see the notes after them."], "not_searched": ["No further reaction was searched, since in the learned potential the precursor reacts freely with the face itself."], "whole_molecule": {"held_by": "bonding of its N to the face's Cu and bonding of its O to the face's Cu", "shortest_distances_Å": {"its O to the face's Cu": 2.04, "its N to the face's Cu": 2.0}, "height_of_its_Hf_above_the_undisturbed_layer's_highest_heavy_atom_Å": 0.8, "bader_charge_of_the_bound_molecule_e": -1.51, "binding_energy_eV": {"r²SCAN+rVV10": -1.87, "rev-vdW-DF2": -1.17, "optB88-vdW": -1.61, "spread": "0.70 eV (37%)"}, "vibrations": "estimated", "desorption": {"log10_prefactor_per_second_at_250_C": 19.7, "log10_rate_constant_per_second": {"r²SCAN+rVV10": [-1.7, 2.4, 5.2], "rev-vdW-DF2": [6.6, 9.1, 10.8], "optB88-vdW": [1.4, 5.0, 7.3], "spread": [8.3, 6.7, 5.6]}}}, "fastest_reaction_by_r²SCAN+rVV10_at_250_C": {"equation": "Hf(NO₃)₄ → HfN₄O₁₂*, with its ring open", "doubts": ["Some of these results are doubtful; see the notes after them."], "sort": "scission of its N–O bond", "lengths_at_its_top_Å": {"N–O, parting": 1.69}, "barrier_eV": {"r²SCAN+rVV10": 0.11, "rev-vdW-DF2": 0.11, "optB88-vdW": 0.08, "spread": "0.03 eV (27%)"}, "top_eV": {"r²SCAN+rVV10": -1.76, "rev-vdW-DF2": -1.06, "optB88-vdW": -1.53, "spread": "0.70 eV (40%)"}, "reaction_energy_eV": {"r²SCAN+rVV10": -3.48, "rev-vdW-DF2": -2.45, "optB88-vdW": -2.96, "spread": "1.03 eV (30%)"}, "vibrations": "estimated", "log10_prefactor_per_second_at_250_C": 13.2, "notes_on_the_results": {"doubts": ["The search moved inhibitors by up to 2.7 Å across the face, and the energies include that. No barrier to those moves was calculated, so the layer may block more than this shows."]}}, "log10_rate_of_the_fastest_reaction_per_site_per_second": {"r²SCAN+rVV10": [4.1, 4.0, 4.0], "rev-vdW-DF2": [4.1, 4.0, 3.1], "optB88-vdW": [4.1, 4.0, 4.0], "spread": [0.0, 0.0, 0.9]}, "notes_on_the_results": {"doubts": ["The search moved inhibitors by up to 2.2 Å across the face, and the energies include that. No barrier to those moves was calculated, so the layer may block more than this shows."]}}, "SiO₂": "It wasn't calculated, since this layer isn't shown to stay at any of these temperatures, by any of the methods."}, "precursor_on_a_layer_with_one_molecule_missing": {"Cu(111)": {"cell": "1.48 nm², with 150 atoms in the slab and its layer, 2×2 k-points and a cutoff of 540 eV", "not_searched": ["No further reaction was searched, since in the learned potential the precursor reacts freely with the face itself."], "whole_molecule": {"held_by": "bonding of its O to the face's Cu", "shortest_distances_Å": {"its O to the face's Cu": 1.98}, "height_of_its_Hf_above_the_undisturbed_layer's_highest_heavy_atom_Å": 0.3, "bader_charge_of_the_bound_molecule_e": -1.63, "binding_energy_eV": {"r²SCAN+rVV10": -2.08, "rev-vdW-DF2": -1.39, "optB88-vdW": -1.82, "spread": "0.69 eV (33%)"}, "vibrations": "estimated", "desorption": {"log10_prefactor_per_second_at_250_C": 19.6, "log10_rate_constant_per_second": {"r²SCAN+rVV10": [-4.2, 0.3, 3.4], "rev-vdW-DF2": [3.9, 7.0, 9.0], "optB88-vdW": [-1.2, 2.8, 5.5], "spread": [8.1, 6.7, 5.6]}}}, "fastest_reaction_by_r²SCAN+rVV10_at_250_C": {"equation": "Hf(NO₃)₄ → HfN₄O₁₂*, with its ring open", "doubts": ["Some of these results are doubtful; see the notes after them."], "sort": "scission of its N–O bond", "reaction_energy_eV": {"r²SCAN+rVV10": -3.59, "rev-vdW-DF2": -2.59, "optB88-vdW": -3.09, "spread": "1.00 eV (28%)"}, "vibrations": "estimated", "notes_on_the_results": {"doubts": ["No barrier was found on the path to its product, so its rate is an upper limit.", "That nothing hinders its way from the gas is the learned potential's finding alone."]}}, "log10_rate_of_the_fastest_reaction_per_site_per_second": {"r²SCAN+rVV10": [4.1, 4.0, 4.0], "rev-vdW-DF2": [4.1, 4.0, 4.0], "optB88-vdW": [4.1, 4.0, 4.0], "spread": [0.0, 0.0, 0.0]}}, "SiO₂": "It wasn't calculated, since this layer isn't shown to stay at any of these temperatures, by any of the methods."}, "comparison": {"about": "These are calculated steps on ideal slabs, and no forecast of whether or where a film grows, even where the methods agree. A rule that we built on such steps called 22 of 50 published cases of selective deposition rightly (44%), where always saying “no selectivity” gets 25. What follows comes from the same states as the rates above. The precursor's uptake is how often an empty site gains it for at least a second. Where the bound molecule stays that long, every collision is assumed to count, less any that a calculated saddle before that state turns back. Otherwise it's the collisions times the chance of its likeliest reaction that leaves its central atom there. It has a range where a product can fall back or carry that atom off, or where the whole molecule, if it ignored its neighbours, would fill most sites but leaves within a second, as the further step that uses that state up takes a second or no time. Where r²SCAN+rVV10 has a by-product leave within that second, its calculated exit is the further step, and gives no range. By our own criterion the inhibitor stays where a lone molecule takes the layer's form within 100 s at 100 Pa, and then can't return to the gas within a second. A form that loses an H to a metal, or an acidic one to a bare metallic nitride's N or a metal's adsorbed O (whose hop to the metal is assumed), stays instead unless it's over 0.2 eV uphill in free energy, with that H adsorbed or gone as H₂ at 0.1 Pa, and always where we lack the H's energy. The layer is then taken to be complete, unless heat removes one of its molecules, or takes one over the top of a scission on a metal (other than a β hydrogen's), within a second, which may only thin it, and the precursor then has no rate. Nor has it where a form that wouldn't last crosses such a top, or loses one of two fragments other than H, sooner than it returns to the gas. Otherwise, where no form stays the surface is taken to be clean, though a few molecules may still break there, and where only another form does, whose layer wasn't calculated, the precursor has no rate. A layer is full by our own cut-off on what a further molecule gains, and a missing molecule's site is as it was before the inhibitor came. Further bonds, cross-links and reactions of a molecule's leftover ligands are left out, and only a few sorts of loss were searched. A form that has given off a by-product is assumed not to return, though on a hydroxylated oxide it might, by taking a neighbouring OH's proton.", "the_inhibitor's_fate": {"Cu(111)": {"note": "These leave out its decomposition, which has no calculated rate.", "r²SCAN+rVV10": ["stays unless it decomposes", "stays unless it decomposes", "stays unless it decomposes"], "rev-vdW-DF2": ["doesn't stay", "doesn't stay", "doesn't stay"], "optB88-vdW": ["reacts too slowly to stay", "stays only if its by-product can't return", "doesn't stay"]}, "SiO₂": {"r²SCAN+rVV10": ["reacts too slowly to stay", "doesn't stay", "doesn't stay"], "rev-vdW-DF2": ["reacts too slowly to stay", "doesn't stay", "doesn't stay"], "optB88-vdW": ["reacts too slowly to stay", "doesn't stay", "doesn't stay"], "HSE06-D3(BJ)": ["reacts too slowly to stay", "doesn't stay", "doesn't stay"], "ωB97M-V": ["reacts too slowly to stay", "reacts too slowly to stay", "doesn't stay"]}}, "log10_of_the_precursor's_uptake_on_Cu(111)_over_that_on_SiO₂": {"without the inhibitor": {"r²SCAN+rVV10": ["0.0 to 1.8", 2.6, 3.2], "rev-vdW-DF2": [4.7, 5.0, 5.2], "optB88-vdW": ["0.0 to 1.5", 2.4, 3.0], "spread": [4.7, 2.6, 2.2]}}, "at_250_C": {"the inhibitor": "By r²SCAN+rVV10, on Cu(111) the inhibitor stays unless it decomposes, and on SiO₂ it doesn't stay. On Cu(111) the layer's form lasts only if the H that it loses is carried off. On Cu(111) H₂O removes a better-held molecule of the layer in very roughly 10^-1 s (C₅H₇O₂* + H₂O → Hacac + OH*, +0.6 eV). What that leaves can differ from the calculated gap. On Cu(111) no rate is given for the layer's loss by heat. On SiO₂ the inhibitor would react in about 10^3.6 s, so a longer dose or a slightly lower barrier would leave some of it. By rev-vdW-DF2, on Cu(111) it doesn't stay.", "without the inhibitor": "By r²SCAN+rVV10, on Cu(111) the precursor is taken up by reacting (Hf(NO₃)₄ → HfN₄O₁₂*, with its ring open), at about 10^4 s⁻¹. On Cu(111) DFT didn't search for a barrier on the way to that path's start, so the rate may be too high. On SiO₂ the precursor is taken up by reacting (O–H* + Hf(NO₃)₄ → O–Hf(NO₃)₃* + HNO₃), at about 10^1 s⁻¹. Its calculated uptake is at least tenfold faster on Cu(111) by all 3 methods. It's over 1 s⁻¹ on both by r²SCAN+rVV10 and optB88-vdW."}}, "run_times": {"about": "Measured hours of all the calculations that this pair draws on, most of which other records share. A card is a GPU.", "programs": ["dft", "dft", "PET-MAD-S 1.6.0", "dft-python", "simple-dftd3 1.7"], "r²SCAN+rVV10": {"core_hours": 1206.74, "card_hours": 0.17}, "rev-vdW-DF2": {"core_hours": 143.83}, "optB88-vdW": {"core_hours": 100.23}, "HSE06-D3(BJ)": {"core_hours": 1.16, "card_hours": 0.09}, "ωB97M-V": {"core_hours": 9.74, "card_hours": 0.2}, "searches, and other runs": {"core_hours": 614.26, "card_hours": 0.26}}}